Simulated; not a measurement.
{"formula": "Ca2Pt2ZnIn3", "space_group": "Cm", "property": "relaxed structure and formation energy", "method": {"name": "r²SCAN", "program": "our DFT code", "known_error": "On alloys and other crystals with few anions or none in our tests, it missed measured formation enthalpies by 0.05 eV per atom and volumes by 1.5% on average. Its competing phases and elements may have used any of our builds. Put on one zero, their energies agreed within 0.13 meV per atom in nine of ten, but about one magnetic run in fifty ended in another state."}, "notes": ["A learned potential took the relaxation's first steps, and DFT finished it. No distortion of lower symmetry was looked for, except any that an order of spins or orbitals brings, so the crystal may be unstable against one.", "The values with spin–orbit coupling rest on a further run, with no atom moved. All the others leave it out. In our tests on six compounds, our DFT code and VASP differed by 0.01 eV per atom on average in the coupling's effect on the formation energy.", "The hull is built from a list of measured and predicted phases of these elements, in the same method. Most of those were relaxed by a learned potential and then loosely by DFT, which in a few left the potential's cell as it was.", "In our tests the cohesive energies of 22 transition metals missed by 0.4 eV per atom on average, and a compound carries its elements' errors in proportion.", "The states at the Fermi level are averaged over about 0.1 eV.", "A label such as Ca1 counts that element's sites, in the structure's order.", "The formation energy is relative to fcc Ca, fcc Pt, hcp Zn and tetragonal In.", "Our list of phases has no other structure of this formula, so none was compared."], "values": {"formation_energy_eV_per_atom": -0.77, "energy_above_hull_meV_per_atom": 19, "cohesive_energy_eV_per_atom": 3.79, "band_gap_eV": 0.0, "states_at_fermi_level_per_eV_per_atom": 0.42, "unenhanced_sommerfeld_coefficient_mJ_per_K2_per_mol_of_atoms": 0.99, "density_g_per_cm3": 8.39, "volume_Å3_per_atom": 21.78, "magnetic_order": "none", "formation_energy_with_spin_orbit_eV_per_atom": -0.756, "band_gap_with_spin_orbit_eV": 0.0, "states_at_fermi_level_with_spin_orbit_per_eV_per_atom": 0.41, "dimensions_of_bonding": 3, "is_polar": true, "nearest_neighbours_Å": {"Pt–Zn": 2.68, "Pt–In": 2.72, "Ca–Pt": 2.9}, "neighbours": {"Ca1": "3 Pt (1 at 2.90 and 2 at 3.12 Å), 3 Zn (1 at 3.20 and 2 at 3.47 Å) and 7 In at 3.23 to 3.42 Å", "Ca2": "3 Pt (1 at 2.97 and 2 at 3.07 Å), 2 Zn at 3.24 Å and 8 In at 3.30 to 3.52 Å", "Pt1": "2 Zn at 2.68 Å, 4 In (1 at 2.72 and 3 at 2.79 Å) and 3 Ca (1 at 2.90 and 2 at 3.12 Å)", "Pt2": "1 Zn at 2.68 Å, 5 In (2 at 2.77 and 3 at 2.80 Å) and 3 Ca (1 at 2.97 and 2 at 3.07 Å)", "Zn": "3 Pt at 2.68 Å, 4 In (1 at 3.03, 2 at 3.13 and 1 at 3.14 Å) and 5 Ca (1 at 3.20, 2 at 3.24 and 2 at 3.47 Å)", "In1": "3 Pt (1 at 2.79 and 2 at 2.80 Å), 4 In (1 at 3.10, 1 at 3.12 and 2 at 3.17 Å) and 5 Ca (2 at 3.36, 1 at 3.39 and 2 at 3.52 Å)", "In2": "3 Pt (1 at 2.72 and 2 at 2.77 Å), 1 In at 3.12 Å, 3 Zn (2 at 3.13 and 1 at 3.14 Å) and 5 Ca (2 at 3.23, 1 at 3.30 and 2 at 3.38 Å)", "In3": "3 Pt (2 at 2.79 and 1 at 2.80 Å), 1 Zn at 3.03 Å, 3 In (1 at 3.10 and 2 at 3.17 Å) and 5 Ca (1 at 3.39, 2 at 3.42 and 2 at 3.43 Å)"}, "shortest_distances_of_other_pairs_Å": {"Ca–Ca": 3.96}, "lowest_mixture_of_other_formulas": [{"formula": "CaPtIn2", "space_group": "Cmcm", "share_of_atoms": 0.667, "formation_energy_eV_per_atom": -0.824, "structure_is_from": "the Materials Project"}, {"formula": "CaPt2Zn4", "space_group": "P4_2/mnm", "share_of_atoms": 0.146, "formation_energy_eV_per_atom": -0.65, "structure_is_from": "Alexandria"}, {"formula": "CaPtZn", "space_group": "Pnma", "share_of_atoms": 0.125, "formation_energy_eV_per_atom": -0.862, "structure_is_by_analogy": true}, {"formula": "CaIn2", "space_group": "P6_3/mmc", "share_of_atoms": 0.062, "formation_energy_eV_per_atom": -0.594, "structure_is_from": "the Materials Project"}], "energy_above_that_mixture_meV_per_atom": 19}, "structure": {"cell": {"a": 10.268, "b": 4.341, "c": 7.818, "beta": 90.47}, "sites": [["Ca", "2a", 0, 0, 0], ["Ca", "2a", 0.1345, 0, 0.5263], ["Pt", "2a", 0.282, 0, 0.0002], ["Pt", "2a", 0.8452, 0, 0.5135], ["Zn", "2a", 0.721, 0, 0.814], ["In", "2a", 0.4195, 0, 0.3098], ["In", "2a", 0.4252, 0, 0.7086], ["In", "2a", 0.7088, 0, 0.2013]], "relaxed_in": "r²SCAN", "before_relaxation": {"source": "a calculated one from the Open Quantum Materials Database", "space_group": "Cm", "cell": {"a": 10.378, "b": 4.31, "c": 7.982, "beta": 90.43}, "sites": [["Ca", "2a", 0, 0, 0], ["Ca", "2a", 0.1329, 0, 0.5242], ["Pt", "2a", 0.2834, 0, 0.0006], ["Pt", "2a", 0.8423, 0, 0.5133], ["Zn", "2a", 0.7191, 0, 0.8115], ["In", "2a", 0.4205, 0, 0.3094], ["In", "2a", 0.4247, 0, 0.7103], ["In", "2a", 0.7076, 0, 0.2021]]}}, "notes_on_the_results": {"notes": ["No lower state came from starting with parallel spins."]}, "run_times": {"relaxation_and_ground_state": ["The learned potential PET-MAD, first guess at the structure, which DFT may not use (8 atoms): 10 s on 4 vCPUs (Intel Xeon).", "Our DFT code, r²SCAN single point, 2 runs (8 atoms): 16 s (60 k-points, spin-polarised) and 16 s (225 k-points, light settings) on 4 vCPUs (AMD EPYC).", "Our DFT code, r²SCAN single point, 3 runs (8 atoms): from 6 s (225 k-points, spin-polarised, light settings) to 15 s (540 k-points) on 16 vCPUs (AMD EPYC), summing to 35 s.", "Our DFT code, r²SCAN relaxation (8 atoms, 240 k-points, 6 steps): 18 s on 16 vCPUs (AMD EPYC).", "Our DFT code, r²SCAN single point with band energies (8 atoms, 288 k-points, bands at 377 k-points): 19 s on 16 vCPUs (AMD EPYC).", "Our DFT code, r²SCAN single point with density of states (8 atoms, 108 k-points, 864-point k-mesh for the density of states): 13 s on 16 vCPUs (AMD EPYC).", "Our DFT code, r²SCAN+SOC single point with density of states (8 atoms, 108 k-points, 864-point k-mesh for the density of states): 48 s on 16 vCPUs (AMD EPYC).", "Together these used 38 vCPU-minutes."]}}